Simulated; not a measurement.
{"formula": "YO(NO3)", "space_group": "Pcca", "property": "refractive index and optical absorption", "method": {"name": "r²SCAN+rVV10 by independent particles, moved to HSE06's gap, without excitons, local fields, phonons or spin–orbit coupling", "program": "dft", "known_error": "In our tests on 54 crystals with direct gaps over 1.2 eV, it missed the refractive index measured below the gap by 3% on average, while Abbe numbers were about a quarter too high, and absorption near the edge was often only half the measured."}, "notes": ["Local fields would lower the index and the absorption most for light polarised perpendicular to its layers. In our tests on four layered semiconductors, that index less the one within the layers was 0.2 to 0.6 too high, so a large birefringence may be half the real one, and a small one many times too small or of the wrong sign.", "The nitrate ion also absorbs light near 4.1 eV, by an excitation within the ion, which a band gap leaves out (in water at 303 nm: Holliman et al., 2017, Sci. Rep. 7, 11105).", "Coordinates of k are in the reciprocal axes of the conventional cell.", "The remaining notes are on the crystal's structure and ground state.", "The gap in r²SCAN+rVV10 is typically 20 to 30% too narrow, by our tests."], "caution": "The crystal's structure or ground state is in some doubt; see the notes after the results.", "structure": {"cell": {"a": 5.449, "b": 9.186, "c": 5.45}, "sites": [["Y", "4c", 0, 0.1228, 0.25], ["N", "4c", 0, 0.6435, 0.25], ["O", "4c", 0, 0.5136, 0.25], ["O", "4d", 0.25, 0, 0.0105], ["O", "8f", 0.1404, 0.2823, 0.8926]], "relaxed_in": "r²SCAN+rVV10", "starting_structure": "a calculated one from the Alexandria database"}, "values": {"refractive_index_at_long_wavelengths": 1.84, "electronic_permittivity": 3.38, "refractive_index_at_589_nm": 1.87, "refractive_index_at_589_nm_by_polarisation": {"along a": 1.82, "along b": 1.97, "along c": 1.82}, "birefringence_at_long_wavelengths": 0.143, "birefringence_at_589_nm": 0.158, "abbe_number": 38, "onset_of_direct_absorption_at_1_per_μm_eV": 4.59, "onset_above_band_gap_eV": 0.05, "onset_of_direct_absorption_at_10_per_μm_eV": 4.99, "direct_absorption_at_589_nm_per_μm": 0, "efficiency_of_an_ideal_solar_cell_0.5_μm_thick_by_direct_absorption_percent": 0.0}, "ground_state": {"method": "r²SCAN+rVV10", "program": "dft", "energy_above_hull_meV_per_atom": 0, "magnetic_order": "none"}, "notes_on_the_results": {"notes": ["Every transition is moved up by 1.24 eV, which makes the least direct gap 4.58 eV, as in HSE06. The band gap in HSE06 is 4.53 eV, and without phonons nothing is absorbed between the two.", "The transition across r²SCAN+rVV10's least direct gap, at a point near k = (0.32, 0, 0), is forbidden or nearly so: its Kane energy 2|p|²/m is under 0.01 eV. The first transition at that point whose mean Kane energy is 1 eV or more lies 1.95 eV higher.", "The polarisations' onsets lie close together: their spread, from where one reaches 1 per μm to where all do, is 0.05 eV.", "Up to 12 eV, the mean ε₂, smoothed, has peaks of 0.79 at 5.1 eV, 4.2 at 6.7 eV, 3.3 at 9.5 eV and 4.3 at 10.4 eV.", "The onsets share the error of HSE06's gap. In our tests on crystals other than halides to which it gave 4 to 6 eV, HSE06 missed 14 measured band gaps by 0.4 eV on average, nearly always too narrow, and 28 edges of absorption by as much, either way.", "The remaining notes are on the crystal's structure and ground state.", "The crystal's relaxation moved far from the starting structure.", "Only estimates put some other structures of this formula higher, so one may still be lower. They rest partly on a stored DFT result in the DFT code's r²SCAN, shifted by a fit to the scale of the DFT code's r²SCAN+rVV10, and partly on a structure that a learned potential relaxed, and DFT didn't."]}, "run_times": {"this_property": ["HSE06 single point with band energies (24 atoms, 18 k-points, bands at 9 k-points): 30 s on 16 vCPUs (AMD EPYC).", "r²SCAN+rVV10 single point with independent-particle optics, 2 runs (24 atoms, 75 k-points): 32 s (1 k-point for the optics, 56 empty bands) and 5.8 min (84 empty bands) on 4 vCPUs (AMD EPYC).", "Together these used 33 vCPU-minutes."]}}